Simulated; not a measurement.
{"series": "NH₂ on the dangling bonds in a stack of HfO₂ on Si(001)", "what_changes": "the site", "about": "These values are gathered from the members' own records, and the series may have further members that aren't given here. A pair of members is compared in the methods that have both. The methods disagree on it if two put it in opposite orders, each by more than any stated margin, and it's otherwise too close to tell if one is within that margin. Signs are counted likewise. A percentage is null where the mean size is within the margin. Agreement between methods doesn't show that they're right.", "quantities": [{"quantity": "the binding energy against the free atoms or radicals, in eV, with the Fermi level at mid-gap in Si", "methods_and_checks": ["Plane-wave PAW DFT, with waves that fade out about a cutoff of 510 eV and end at 561, the one k-point (¼, ¼, ¼) and 0.01 eV of Gaussian smearing. The meta-GGA r²SCAN and the screened hybrid HSE06 each relaxed all the atoms, at a fixed lattice. The learned potential PET-MAD proposed the forms. Each defect is in its lowest held charge, and a group such as OH is whole unless a note says otherwise. A layer's band edges are calculated apart, in the same functional on a k-mesh, and lined up by the potential at its inner atoms. They are the bulk material's, and lack a thin layer's confinement, though a monolayer's are those of the lone sheet. A crystal's have r²SCAN's shift from spin–orbit coupling, which nothing else has, and a glass's lie in the tails of its bands. Against 10 measured activation energies of H₂'s reaction with dangling bonds and of the H's loss, with zero-point terms, HSE06 was 0.35 eV off on average (16% of their size). That missed our marks, but beat predicting no change between like cases. The others' mean misses were: HISS 0.36 eV (17%), r²SCAN 0.39 eV (18%). At the Si and Ge of a channel, its barriers counted from H₂ in the gas were on average 0.33 eV too low (21%), and its energies to free an H atom 0.48 eV too high (18%). Some of the measured barriers count from H₂ dissolved in the oxide, which could move that first error by 0.1 eV (6%) either way. Those are all in Si, SiGe, SiC or SiO₂, and no other material's, passivant's or step's energy was checked. r²SCAN's anharmonic X–H stretches were on average 2.6% from 12 measured ones, some of them on free surfaces. That failed our check, as it did no better between like cases than predicting no change. Against 10 measured levels of dangling bonds at Si and SiC under SiO₂, HSE06 was 0.58 eV off on average (28% of the gap). That failed our check, as it did no better between like cases than predicting no change. On Si its +1/0 levels were on average 0.31 eV too low (28%), and its 0/−1 levels 0.13 eV too high (12%). On SiC those of a C adatom over a second-layer C, which may not be the measured centre, were 2.01 eV too high (62%). Against 46 measured levels of main-group defects in bulk crystals, placed in the middle of such stacks' channels, HSE06 gave a value for 43, and was 0.13 eV off on average (7% of the gap). That missed our marks, but beat predicting no change between like cases. Against 24 measured levels of transition metals placed likewise, HSE06 was 0.18 eV off on average (13% of the gap). That passed our check. Against 9 measured levels in insulators, which are less surely assigned, HSE06 gave a value for 7, and was 0.54 eV off on average (8% of the insulator's calculated gap), mostly too low. That missed our marks, but beat predicting no change between like cases. Against 36 measured valence offsets at insulators, HSE06 was 0.73 eV off on average (36% of their size), mostly too low. That missed our marks, but beat predicting no change between like cases. HSE06's isotropic hyperfine couplings were a median of 22% from 9 measured ones. That missed our marks, but beat predicting no change between like cases. For HfO₂ on Si(001), the HSE06 barrier for holes from Si into amorphous HfO₂, as a mean over its interfaces, is 0.20 eV (8%) under the median of 6 laboratories' measurements, which span 0.6 eV. For HfO₂ on Si(001), the HSE06 barrier for electrons from the valence edge of Si into amorphous HfO₂, as a mean over its interfaces, is 0.07 eV (2%) under one laboratory's measurement. "], "members": [{"member": "a dangling bond on Si, backed by three Si, at H111, 0.6 Å into the Si from interface 1, the upper (001) face of Si under HfO₂", "note": "The stack was built round an H atom at this site, so a larger passivant may have less room than one that was there as the insulator grew. In HSE06 the passivant isn't only a cap, as it also bonds to other atoms: in charge 0, Hf224. Such a charge's energies aren't those of one bond. Bare: In r²SCAN charge +1 lies 0.39 eV lower, by its relaxation alone, once the defect has moved to a site nearby, which isn't counted here.", "HSE06": 3.18, "HISS": 3.27, "r²SCAN": 3.23}, {"member": "a dangling bond on Si, backed by three Si, at H124, 0.7 Å into the Si from interface 2, the lower (001) face of Si under HfO₂", "note": "At mid-gap HSE06 has the charge −1 when bare, and 0 with the passivant. The stack was built round an H atom at this site, so a larger passivant may have less room than one that was there as the insulator grew. In HSE06 the passivant isn't only a cap, as it also bonds to other atoms: in charge 0, Hf169. Such a charge's energies aren't those of one bond.", "HSE06": 4.24, "HISS": 4.53, "r²SCAN": 4.24}, {"member": "a dangling bond on Si, backed by two Si and one O, at H113, 0.5 Å into the Si from interface 1, the upper (001) face of Si under HfO₂", "note": "The stack was built round an H atom at this site, so a larger passivant may have less room than one that was there as the insulator grew.", "HSE06": 3.97, "HISS": 4.08, "r²SCAN": 4.05}, {"member": "a dangling bond on Si, backed by two Si and one O, at H122, 0.6 Å into the Si from interface 2, the lower (001) face of Si under HfO₂", "note": "The stack was built round an H atom at this site, so a larger passivant may have less room than one that was there as the insulator grew. In HSE06 the passivant isn't only a cap, as it also bonds to other atoms: in charge 0, Hf179. Such a charge's energies aren't those of one bond.", "HSE06": 4.19, "HISS": 4.31, "r²SCAN": 4.27}], "agreement": {"margin": 0.05, "all methods": {"on_each_member's_sign": {"agree": 4, "disagree": 0}, "on_each_pair's_order": {"agree": 5, "disagree": 0, "too_close_to_tell": 1}}, "HISS against HSE06": {"on_each_member's_sign": {"agree": 4, "disagree": 0}, "on_each_pair's_order": {"agree": 5, "disagree": 0, "too_close_to_tell": 1}, "mean_difference": 0.152, "mean_absolute_difference_as_percent_of_the_mean_size": 3.9, "mean_absolute_difference_in_changes_between_members_as_percent_of_their_mean_size": 17.9}, "r²SCAN against HSE06": {"on_each_member's_sign": {"agree": 4, "disagree": 0}, "on_each_pair's_order": {"agree": 5, "disagree": 0, "too_close_to_tell": 1}, "mean_difference": 0.0525, "mean_absolute_difference_as_percent_of_the_mean_size": 1.3, "mean_absolute_difference_in_changes_between_members_as_percent_of_their_mean_size": 7.9}}}, {"quantity": "the energy that passivation takes up, in eV, with atoms exchanged with their elements and the Fermi level at mid-gap in Si", "methods_and_checks": ["Plane-wave PAW DFT, with waves that fade out about a cutoff of 510 eV and end at 561, the one k-point (¼, ¼, ¼) and 0.01 eV of Gaussian smearing. The meta-GGA r²SCAN and the screened hybrid HSE06 each relaxed all the atoms, at a fixed lattice. The learned potential PET-MAD proposed the forms. Each defect is in its lowest held charge, and a group such as OH is whole unless a note says otherwise. A layer's band edges are calculated apart, in the same functional on a k-mesh, and lined up by the potential at its inner atoms. They are the bulk material's, and lack a thin layer's confinement, though a monolayer's are those of the lone sheet. A crystal's have r²SCAN's shift from spin–orbit coupling, which nothing else has, and a glass's lie in the tails of its bands. Against 10 measured activation energies of H₂'s reaction with dangling bonds and of the H's loss, with zero-point terms, HSE06 was 0.35 eV off on average (16% of their size). That missed our marks, but beat predicting no change between like cases. The others' mean misses were: HISS 0.36 eV (17%), r²SCAN 0.39 eV (18%). At the Si and Ge of a channel, its barriers counted from H₂ in the gas were on average 0.33 eV too low (21%), and its energies to free an H atom 0.48 eV too high (18%). Some of the measured barriers count from H₂ dissolved in the oxide, which could move that first error by 0.1 eV (6%) either way. Those are all in Si, SiGe, SiC or SiO₂, and no other material's, passivant's or step's energy was checked. r²SCAN's anharmonic X–H stretches were on average 2.6% from 12 measured ones, some of them on free surfaces. That failed our check, as it did no better between like cases than predicting no change. Against 10 measured levels of dangling bonds at Si and SiC under SiO₂, HSE06 was 0.58 eV off on average (28% of the gap). That failed our check, as it did no better between like cases than predicting no change. On Si its +1/0 levels were on average 0.31 eV too low (28%), and its 0/−1 levels 0.13 eV too high (12%). On SiC those of a C adatom over a second-layer C, which may not be the measured centre, were 2.01 eV too high (62%). Against 46 measured levels of main-group defects in bulk crystals, placed in the middle of such stacks' channels, HSE06 gave a value for 43, and was 0.13 eV off on average (7% of the gap). That missed our marks, but beat predicting no change between like cases. Against 24 measured levels of transition metals placed likewise, HSE06 was 0.18 eV off on average (13% of the gap). That passed our check. Against 9 measured levels in insulators, which are less surely assigned, HSE06 gave a value for 7, and was 0.54 eV off on average (8% of the insulator's calculated gap), mostly too low. That missed our marks, but beat predicting no change between like cases. Against 36 measured valence offsets at insulators, HSE06 was 0.73 eV off on average (36% of their size), mostly too low. That missed our marks, but beat predicting no change between like cases. HSE06's isotropic hyperfine couplings were a median of 22% from 9 measured ones. That missed our marks, but beat predicting no change between like cases. For HfO₂ on Si(001), the HSE06 barrier for holes from Si into amorphous HfO₂, as a mean over its interfaces, is 0.20 eV (8%) under the median of 6 laboratories' measurements, which span 0.6 eV. For HfO₂ on Si(001), the HSE06 barrier for electrons from the valence edge of Si into amorphous HfO₂, as a mean over its interfaces, is 0.07 eV (2%) under one laboratory's measurement. "], "members": [{"member": "a dangling bond on Si, backed by three Si, at H111, 0.6 Å into the Si from interface 1, the upper (001) face of Si under HfO₂", "note": "The stack was built round an H atom at this site, so a larger passivant may have less room than one that was there as the insulator grew. In HSE06 the passivant isn't only a cap, as it also bonds to other atoms: in charge 0, Hf224. Such a charge's energies aren't those of one bond. Bare: In r²SCAN charge +1 lies 0.39 eV lower, by its relaxation alone, once the defect has moved to a site nearby, which isn't counted here.", "HSE06": -1.7, "HISS": -1.91, "r²SCAN": -1.75}, {"member": "a dangling bond on Si, backed by three Si, at H124, 0.7 Å into the Si from interface 2, the lower (001) face of Si under HfO₂", "note": "At mid-gap HSE06 has the charge −1 when bare, and 0 with the passivant. The stack was built round an H atom at this site, so a larger passivant may have less room than one that was there as the insulator grew. In HSE06 the passivant isn't only a cap, as it also bonds to other atoms: in charge 0, Hf169. Such a charge's energies aren't those of one bond.", "HSE06": -2.76, "HISS": -3.17, "r²SCAN": -2.75}, {"member": "a dangling bond on Si, backed by two Si and one O, at H113, 0.5 Å into the Si from interface 1, the upper (001) face of Si under HfO₂", "note": "The stack was built round an H atom at this site, so a larger passivant may have less room than one that was there as the insulator grew.", "HSE06": -2.49, "HISS": -2.73, "r²SCAN": -2.57}, {"member": "a dangling bond on Si, backed by two Si and one O, at H122, 0.6 Å into the Si from interface 2, the lower (001) face of Si under HfO₂", "note": "The stack was built round an H atom at this site, so a larger passivant may have less room than one that was there as the insulator grew. In HSE06 the passivant isn't only a cap, as it also bonds to other atoms: in charge 0, Hf179. Such a charge's energies aren't those of one bond.", "HSE06": -2.71, "HISS": -2.96, "r²SCAN": -2.79}], "agreement": {"margin": 0.05, "all methods": {"on_each_member's_sign": {"agree": 4, "disagree": 0}, "on_each_pair's_order": {"agree": 5, "disagree": 0, "too_close_to_tell": 1}}, "HISS against HSE06": {"on_each_member's_sign": {"agree": 4, "disagree": 0}, "on_each_pair's_order": {"agree": 5, "disagree": 0, "too_close_to_tell": 1}, "mean_difference": -0.277, "mean_absolute_difference_as_percent_of_the_mean_size": 11.5, "mean_absolute_difference_in_changes_between_members_as_percent_of_their_mean_size": 17.9}, "r²SCAN against HSE06": {"on_each_member's_sign": {"agree": 4, "disagree": 0}, "on_each_pair's_order": {"agree": 5, "disagree": 0, "too_close_to_tell": 1}, "mean_difference": -0.05, "mean_absolute_difference_as_percent_of_the_mean_size": 2.3, "mean_absolute_difference_in_changes_between_members_as_percent_of_their_mean_size": 8.8}}}]}